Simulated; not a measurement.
{"formula": "YbFe2P2", "space_group": "I4/mmm", "property": "Mössbauer parameters", "of": {"nucleus": "57Fe"}, "method": {"name": "r²SCAN", "program": "dft", "known_error": ""}, "notes": ["The parameters are for atoms at rest. Velocities are for the γ ray of 14.41 keV. The splitting has the sign of eQVzz, for the excited level's tabulated quadrupole moment Q of +160 mb (Stone, IAEA, INDC(NDS)-0833, 2021).", "The isomer shift is against α-iron, at room temperature, from the density at the nucleus by a straight line that is fitted to the measured shifts of 37 sites. A negative field opposes the moment. The field's orbital and dipolar parts are left out. It isn't given as a value for a metal that is under two thirds Fe or has a platinum metal, since in our tests it was 8 to 20 T too small in FeNi, FePt and FeRh, so a small one can even have the wrong sign.", "Spin–orbit coupling is left out, which can move the gradients at and beside Yb. In our tests it moved some heavy elements' by next to nothing, and Bi's in Bi₂Se₃ by over half.", "The gradients are those of the magnetic state, whose order, uneven filling of the orbitals or slight distortion can give a site a gradient or an asymmetry that the structure's symmetry forbids.", "The remaining notes are on the crystal's structure and ground state.", "r²SCAN binds trivalent Yb too weakly, by about 0.6 eV for each Yb atom beyond its usual error, and divalent YbCl₂ by 0.4, in our tests against measurement. It also puts Yb's filled 4f levels too high, which narrows the gap of a compound of divalent Yb or closes it.", "In square sheets of Fe in tetrahedra, r²SCAN gives moments that are too large, and often a gap. Real crystals with such sheets are mostly metals, with smaller moments or, as in FeSe and LiFeAs, no magnetic order."], "caution": "The crystal's structure or ground state is in some doubt; see the notes after the results.", "values": {"sites": {"Fe": {"isomer_shift_mm_per_s": 0.2, "quadrupole_splitting_mm_per_s": -0.07, "Vzz_1e21_V_per_m2": -0.39, "asymmetry": 0, "Vzz_axis": "along c", "contact_hyperfine_field_T": null, "spin_moment_in_atomic_sphere_μB": 0.74}}}, "structure": {"cell": {"a": 3.79, "c": 9.518}, "sites": [["Yb", "2a", 0, 0, 0], ["Fe", "4d", 0, 0.5, 0.25], ["P", "4e", 0, 0, 0.366]], "relaxed_in": "r²SCAN", "starting_structure": "a calculated one from the Alexandria database"}, "ground_state": {"method": "r²SCAN", "program": "dft", "energy_above_hull_meV_per_atom": 0, "magnetic_order": "antiferromagnetic", "kind_of_order_is_decided_in_this_method": false}, "notes_on_the_results": {"notes": ["At Fe the calculation gives a contact hyperfine field of +1.3 T.", "By Löwdin's projections, Fe's d orbitals hold 7.11 electrons, and dxy + dx²−y² − (dxz + dyz)/2 − dz² is −0.14, with z along the axis of Vzz. These counts move charge from anions to cations, so they compare only between sites with like neighbours, and to about 0.03 electron. A positive imbalance makes Vzz more positive, but uneven p orbitals, which aren't counted, often outweigh it.", "The remaining notes are on the crystal's structure and ground state.", "The magnetic order is undecided, since the lowest states are too close to rank with confidence. DFT often gives a metal weak moments that the real one lacks, so this one's may not be real.", "Spin–orbit coupling takes the ground state's density of states at the Fermi level from 0.59 to 0.95 per eV per atom. So large a change may come from a sharp peak, and is then unreliable."]}, "run_times": {"this_property": ["r²SCAN single point with electric field gradients, 2 runs (10 atoms, spin-polarised): 69 s (1,352 k-points) and 3.6 min (2,700 k-points) on 16 vCPUs (Intel Xeon).", "r²SCAN single point (10 atoms, 784 k-points, spin-polarised): 40 s on 16 vCPUs (Intel Xeon).", "Together these used 87 vCPU-minutes."]}}